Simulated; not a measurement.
{"formula": "Ba3CaTe4", "space_group": "P2/c", "property": "effective masses", "method": {"name": "r²SCAN+rVV10 without spin–orbit coupling or phonons, as the bare bands' conductivity masses, averaged over each edge's carriers at 300 K", "program": "The DFT code and BoltzTraP2 26.3.1", "known_error": "In our tests against HSE06 with spin–orbit coupling, r²SCAN's mean masses were 8% off for the electrons of 12 semiconductors and 13% off for the holes of nine, which were mostly too light."}, "notes": ["A carrier's mass is the harmonic mean over directions.", "The distance to the next band is the least at one k-point, among the states within 0.1 eV of the edge.", "Spin–orbit coupling on its heavy atoms can change the masses markedly.", "The remaining notes are on the crystal's structure and ground state.", "The gap in r²SCAN+rVV10 is typically 20 to 30% too narrow, by our tests.", "With spin–orbit coupling a gap in r²SCAN+rVV10 is usually too narrow, so it needn't be nearer the real one than the gap without."], "values": {"electron_mass_mₑ": 0.39, "electron_masses_by_direction_mₑ": {"at 2° from [101]": 0.38, "along b": 0.39, "at 2° from [10−1]": 0.41}, "electron_density_of_states_mass_mₑ": 0.86, "effective_density_of_conduction_states_at_300_K_per_cm3": 2e+19, "conduction_bottom_at": "Γ", "distance_to_the_next_conduction_band_eV": 0.0, "hole_mass_mₑ": 0.67, "hole_masses_by_direction_mₑ": {"along b": 0.63, "at 9° from [101]": 0.64, "at 9° from [10−1]": 0.75}, "hole_density_of_states_mass_mₑ": 1.2, "effective_density_of_valence_states_at_300_K_per_cm3": 3.2e+19, "valence_top_at": "Γ", "distance_to_the_next_valence_band_eV": 0.0}, "structure": {"cell": {"a": 8.405, "b": 9.714, "c": 8.397, "beta": 109.51}, "sites": [["Ba", "2e", 0, 0.1229, 0.25], ["Ba", "2e", 0, 0.6278, 0.25], ["Ba", "2f", 0.5, 0.3727, 0.25], ["Ca", "2f", 0.5, 0.8784, 0.25], ["Te", "4g", 0.2574, 0.3654, 0.51], ["Te", "4g", 0.2686, 0.1156, 0.9981]], "relaxed_in": "r²SCAN+rVV10", "starting_structure": "a calculated one from the Alexandria database"}, "ground_state": {"method": "r²SCAN+rVV10", "program": "dft", "energy_above_hull_meV_per_atom": 31, "magnetic_order": "none"}, "run_times": {"this_property": ["r²SCAN+rVV10 single point with band energies, 6 runs (16 atoms, 16 k-points): from 8 s (bands at 32 k-points) to 60 s (bands at 320 k-points) on 16 vCPUs (AMD EPYC), summing to 3.6 min.", "BoltzTraP2, band interpolation and Boltzmann transport (16 atoms, 9 bands, 735 irreducible k-points): 19 s on 4 vCPUs (AMD EPYC).", "Together these used 59 vCPU-minutes."]}}